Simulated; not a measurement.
{"material": "amorphous Si₃N₄ on GaN", "family": "amorphous insulators on GaN and silicon carbide", "design": {"channel": "GaN", "host": "Si", "guest": null, "share": 0.4, "nitrogen": 1}, "what": "one periodic stack of amorphous Si₃N₄ and GaN(0001), with two interfaces", "formula": "Ga120H18N206Si60", "method": "Quenched from the melt with the learned potential PET-MAD, and partly relaxed in r²SCAN with the channel's inner planes held. The barriers use this stack's line-up, HSE06 edges for the channel, and dielectric-dependent PBE0 edges for the vibrating glass. The channel is two mirrored halves, whose backs are capped with hydrogen and face each other across a gap.", "check_against_measurements": {"summary": "Barriers for holes were compared with 18 photoemission values from three groups, mostly of simple oxides on GaN. A change of insulator within one group's values was 0.63 eV off, against 1.03 eV for predicting no change, but among the metal oxides alone it was hardly better than predicting no change. Barriers for electrons failed the same check (1.6 eV off, no better than no change), and oxynitrides, the interface's own dipole and the other properties are unchecked.", "properties": {"barrier for holes": {"bar": "missed, with an error in a change of 0.63 eV, where 0.5 was allowed and predicting no change gives 1.03", "least_change_taken_as_resolved": "0.65 eV"}}, "failed": {"barrier for electrons": "an error in a change of 1.63 eV, against a bar of 0.50 and 1.60 for predicting no change"}}, "known_limit": "Against 12 measured cases on GaN and SiC, ten of this method's conduction edges were within about 0.8 eV, as often high as low. MgO's was about 3 eV too low, and that of an oxide of Al and Ti 1.5 eV too high. So a change in the barrier for electrons between insulators was no better than predicting none.", "caveats": ["By our own rule, a cell is partly crystallised if its cations' strongest Bragg peak is over half a perfect crystal's. Glassy ones have 0.15 to 0.4 of it, and some lie between.", "The hybrid's gaps of these glasses can miss those of real films by about 2 eV either way. Silica's is 9.9 eV against a measured 8.9 (Afanas'ev and Stesmans, 2000), and MgO's barriers on GaN are 2.3 eV for holes and 0.1 for electrons, against a measured 1.2 and 2.8 (Supardan and colleagues, 2019)."], "against_photoemission": "In this design's mean, the barrier for holes is 0.41 eV above one group's measured value.", "quench_ps": 13.8, "partly_crystallised": false, "strongest_bragg_peak_of_the_cations": 0.197, "barriers_ev": {"electrons": 2.803, "holes": -1.302}, "r2scan_gap_at_one_k_point_ev": 0.46, "largest_force_left_ev_angstrom": 0.103, "structure_from_learned_potential": {"lattice_angstrom": [[9.567, 5.524, 0.0], [-9.567, 5.524, 0.0], [0.0, 0.0, 45.967]], "sites_fractional": [["Ga", 0.9972, 0.4851, 0.6074], ["Ga", 0.1588, 0.8147, 0.6112], ["Ga", 0.0109, 0.9973, 0.6096], ["Ga", 0.1631, 0.3274, 0.6085], ["Ga", 0.3315, 0.6472, 0.6142], ["Ga", 0.3233, 0.1526, 0.6059], ["Ga", 0.5049, 0.4878, 0.613], ["Ga", 0.6619, 0.8264, 0.6136], ["Ga", 0.5029, 0.9973, 0.6114], ["Ga", 0.664, 0.3234, 0.611], ["Ga", 0.8334, 0.6623, 0.6044], ["Ga", 0.8313, 0.16, 0.6118], ["N", 0.1698, 0.6554, 0.5968], ["N", 0.3286, 0.987, 0.5982], ["N", 0.1664, 0.1645, 0.5936], ["N", 0.338, 0.4895, 0.597], ["N", 0.4943, 0.8239, 0.598], ["N", 0.4952, 0.3207, 0.5968], ["N", 0.6654, 0.6624, 0.5972], ["N", 0.8348, 0.991, 0.5995], ["N", 0.6664, 0.1606, 0.5957], ["N", 0.8296, 0.4935, 0.596], ["N", 0.9999, 0.828, 0.595], ["N", 0.9958, 0.3205, 0.594], ["Ga", 0.1687, 0.6655, 0.5543], ["Ga", 0.3335, 0.9974, 0.554], ["Ga", 0.1664, 0.1673, 0.5521], ["Ga", 0.3343, 0.4995, 0.5545], ["Ga", 0.4985, 0.8315, 0.5551], ["Ga", 0.5001, 0.3333, 0.5538], ["Ga", 0.6649, 0.6668, 0.5538], ["Ga", 0.8331, 0.999, 0.5551], ["Ga", 0.667, 0.1659, 0.5538], ["Ga", 0.8327, 0.4981, 0.553], ["Ga", 0.001, 0.834, 0.5526], ["Ga", 0.9991, 0.331, 0.5527], ["N", 0.0, 0.5, 0.54], ["N", 0.1667, 0.8333, 0.54], ["N", 0.0, 0.0, 0.54], ["N", 0.1667, 0.3333, 0.54], ["N", 0.3333, 0.6667, 0.54], ["N", 0.3333, 0.1667, 0.54], ["N", 0.5, 0.5, 0.54], ["N", 0.6667, 0.8333, 0.54], ["N", 0.5, 0.0, 0.54], ["N", 0.6667, 0.3333, 0.54], ["N", 0.8333, 0.6667, 0.54], ["N", 0.8333, 0.1667, 0.54], ["Ga", 0.0, 0.5, 0.4974], ["Ga", 0.1667, 0.8333, 0.4974], ["Ga", 0.0, 0.0, 0.4974], ["Ga", 0.1667, 0.3333, 0.4974], ["Ga", 0.3333, 0.6667, 0.4974], ["Ga", 0.3333, 0.1667, 0.4974], ["Ga", 0.5, 0.5, 0.4974], ["Ga", 0.6667, 0.8333, 0.4974], ["Ga", 0.5, 0.0, 0.4974], ["Ga", 0.6667, 0.3333, 0.4974], ["Ga", 0.8333, 0.6667, 0.4974], ["Ga", 0.8333, 0.1667, 0.4974], ["N", 0.1667, 0.6667, 0.4835], ["N", 0.3333, 1.0, 0.4835], ["N", 0.1667, 0.1667, 0.4835], ["N", 0.3333, 0.5, 0.4835], ["N", 0.5, 0.8333, 0.4835], ["N", 0.5, 0.3333, 0.4835], ["N", 0.6667, 0.6667, 0.4835], ["N", 0.8333, 1.0, 0.4835], ["N", 0.6667, 0.1667, 0.4835], ["N", 0.8333, 0.5, 0.4835], ["N", 0.0, 0.8333, 0.4835], ["N", 1.0, 0.3333, 0.4835], ["Ga", 0.1667, 0.6667, 0.4409], ["Ga", 0.3333, 1.0, 0.4409], ["Ga", 0.1667, 0.1667, 0.4409], ["Ga", 0.3333, 0.5, 0.4409], ["Ga", 0.5, 0.8333, 0.4409], ["Ga", 0.5, 0.3333, 0.4409], ["Ga", 0.6667, 0.6667, 0.4409], ["Ga", 0.8333, 1.0, 0.4409], ["Ga", 0.6667, 0.1667, 0.4409], ["Ga", 0.8333, 0.5, 0.4409], ["Ga", 0.0, 0.8333, 0.4409], ["Ga", 1.0, 0.3333, 0.4409], ["N", 0.0, 0.5, 0.427], ["N", 0.1667, 0.8333, 0.427], ["N", 0.0, 0.0, 0.427], ["N", 0.1667, 0.3333, 0.427], ["N", 0.3333, 0.6667, 0.427], ["N", 0.3333, 0.1667, 0.427], ["N", 0.5, 0.5, 0.427], ["N", 0.6667, 0.8333, 0.427], ["N", 0.5, 0.0, 0.427], ["N", 0.6667, 0.3333, 0.427], ["N", 0.8333, 0.6667, 0.427], ["N", 0.8333, 0.1667, 0.427], ["Ga", 0.0, 0.5, 0.3844], ["Ga", 0.1667, 0.8333, 0.3844], ["Ga", 0.0, 0.0, 0.3844], ["Ga", 0.1667, 0.3333, 0.3844], ["Ga", 0.3333, 0.6667, 0.3844], ["Ga", 0.3333, 0.1667, 0.3844], ["Ga", 0.5, 0.5, 0.3844], ["Ga", 0.6667, 0.8333, 0.3844], ["Ga", 0.5, 0.0, 0.3844], ["Ga", 0.6667, 0.3333, 0.3844], ["Ga", 0.8333, 0.6667, 0.3844], ["Ga", 0.8333, 0.1667, 0.3844], ["N", 0.1667, 0.6667, 0.3705], ["N", 0.3333, 1.0, 0.3705], ["N", 0.1667, 0.1667, 0.3705], ["N", 0.3333, 0.5, 0.3705], ["N", 0.5, 0.8333, 0.3705], ["N", 0.5, 0.3333, 0.3705], ["N", 0.6667, 0.6667, 0.3705], ["N", 0.8333, 1.0, 0.3705], ["N", 0.6667, 0.1667, 0.3705], ["N", 0.8333, 0.5, 0.3705], ["N", 0.0, 0.8333, 0.3705], ["N", 1.0, 0.3333, 0.3705], ["H", 0.3333, 1.0, 0.3483], ["H", 0.1667, 0.1667, 0.3483], ["H", 0.3333, 0.5, 0.3483], ["H", 0.5, 0.8333, 0.3483], ["H", 0.6667, 0.6667, 0.3483], ["H", 0.6667, 0.1667, 0.3483], ["H", 0.8333, 0.5, 0.3483], ["H", 0.0, 0.8333, 0.3483], ["H", 1.0, 0.3333, 0.3483], ["Ga", 0.994, 0.5024, 0.9973], ["Ga", 0.1715, 0.8359, 0.0008], ["Ga", 0.008, 0.0053, 0.0042], ["Ga", 0.1682, 0.3491, 0.0005], ["Ga", 0.3425, 0.6792, 0.0001], ["Ga", 0.3396, 0.1801, 0.9988], ["Ga", 0.4955, 0.505, 0.0001], ["Ga", 0.6772, 0.8447, 0.0031], ["Ga", 0.5051, 0.0116, 0.0065], ["Ga", 0.6683, 0.3529, 0.9942], ["Ga", 0.8347, 0.6748, 0.0059], ["Ga", 0.8393, 0.1718, 0.9978], ["N", 0.1683, 0.6672, 0.0122], ["N", 0.3351, 0.0072, 0.014], ["N", 0.1735, 0.1802, 0.0134], ["N", 0.3365, 0.5135, 0.0155], ["N", 0.5063, 0.8444, 0.0148], ["N", 0.5044, 0.342, 0.014], ["N", 0.666, 0.6706, 0.0146], ["N", 0.8417, 0.0119, 0.016], ["N", 0.6727, 0.1812, 0.0099], ["N", 0.8329, 0.5066, 0.0138], ["N", 0.0068, 0.8345, 0.0164], ["N", 0.9955, 0.3385, 0.0141], ["Ga", 0.1661, 0.6652, 0.0558], ["Ga", 0.3321, 0.0012, 0.0573], ["Ga", 0.169, 0.17, 0.0564], ["Ga", 0.3337, 0.5012, 0.0571], ["Ga", 0.4999, 0.8329, 0.0578], ["Ga", 0.5013, 0.3344, 0.0559], ["Ga", 0.6651, 0.6658, 0.0575], ["Ga", 0.8346, 0.0025, 0.0576], ["Ga", 0.6704, 0.1714, 0.056], ["Ga", 0.8333, 0.499, 0.0565], ["Ga", 0.0013, 0.8335, 0.0584], ["Ga", 0.9995, 0.3339, 0.0561], ["N", 0.0, 0.5, 0.0704], ["N", 0.1667, 0.8333, 0.0704], ["N", 0.0, 0.0, 0.0704], ["N", 0.1667, 0.3333, 0.0704], ["N", 0.3333, 0.6667, 0.0704], ["N", 0.3333, 0.1667, 0.0704], ["N", 0.5, 0.5, 0.0704], ["N", 0.6667, 0.8333, 0.0704], ["N", 0.5, 0.0, 0.0704], ["N", 0.6667, 0.3333, 0.0704], ["N", 0.8333, 0.6667, 0.0704], ["N", 0.8333, 0.1667, 0.0704], ["Ga", 0.0, 0.5, 0.113], ["Ga", 0.1667, 0.8333, 0.113], ["Ga", 0.0, 0.0, 0.113], ["Ga", 0.1667, 0.3333, 0.113], ["Ga", 0.3333, 0.6667, 0.113], ["Ga", 0.3333, 0.1667, 0.113], ["Ga", 0.5, 0.5, 0.113], ["Ga", 0.6667, 0.8333, 0.113], ["Ga", 0.5, 0.0, 0.113], ["Ga", 0.6667, 0.3333, 0.113], ["Ga", 0.8333, 0.6667, 0.113], ["Ga", 0.8333, 0.1667, 0.113], ["N", 0.1667, 0.6667, 0.1269], ["N", 0.3333, 1.0, 0.1269], ["N", 0.1667, 0.1667, 0.1269], ["N", 0.3333, 0.5, 0.1269], ["N", 0.5, 0.8333, 0.1269], ["N", 0.5, 0.3333, 0.1269], ["N", 0.6667, 0.6667, 0.1269], ["N", 0.8333, 1.0, 0.1269], ["N", 0.6667, 0.1667, 0.1269], ["N", 0.8333, 0.5, 0.1269], ["N", 0.0, 0.8333, 0.1269], ["N", 1.0, 0.3333, 0.1269], ["Ga", 0.1667, 0.6667, 0.1695], ["Ga", 0.3333, 1.0, 0.1695], ["Ga", 0.1667, 0.1667, 0.1695], ["Ga", 0.3333, 0.5, 0.1695], ["Ga", 0.5, 0.8333, 0.1695], ["Ga", 0.5, 0.3333, 0.1695], ["Ga", 0.6667, 0.6667, 0.1695], ["Ga", 0.8333, 1.0, 0.1695], ["Ga", 0.6667, 0.1667, 0.1695], ["Ga", 0.8333, 0.5, 0.1695], ["Ga", 0.0, 0.8333, 0.1695], ["Ga", 1.0, 0.3333, 0.1695], ["N", 0.0, 0.5, 0.1834], ["N", 0.1667, 0.8333, 0.1834], ["N", 0.0, 0.0, 0.1834], ["N", 0.1667, 0.3333, 0.1834], ["N", 0.3333, 0.6667, 0.1834], ["N", 0.3333, 0.1667, 0.1834], ["N", 0.5, 0.5, 0.1834], ["N", 0.6667, 0.8333, 0.1834], ["N", 0.5, 0.0, 0.1834], ["N", 0.6667, 0.3333, 0.1834], ["N", 0.8333, 0.6667, 0.1834], ["N", 0.8333, 0.1667, 0.1834], ["Ga", 0.0, 0.5, 0.226], ["Ga", 0.1667, 0.8333, 0.226], ["Ga", 0.0, 0.0, 0.226], ["Ga", 0.1667, 0.3333, 0.226], ["Ga", 0.3333, 0.6667, 0.226], ["Ga", 0.3333, 0.1667, 0.226], ["Ga", 0.5, 0.5, 0.226], ["Ga", 0.6667, 0.8333, 0.226], ["Ga", 0.5, 0.0, 0.226], ["Ga", 0.6667, 0.3333, 0.226], ["Ga", 0.8333, 0.6667, 0.226], ["Ga", 0.8333, 0.1667, 0.226], ["N", 0.1667, 0.6667, 0.2399], ["N", 0.3333, 1.0, 0.2399], ["N", 0.1667, 0.1667, 0.2399], ["N", 0.3333, 0.5, 0.2399], ["N", 0.5, 0.8333, 0.2399], ["N", 0.5, 0.3333, 0.2399], ["N", 0.6667, 0.6667, 0.2399], ["N", 0.8333, 1.0, 0.2399], ["N", 0.6667, 0.1667, 0.2399], ["N", 0.8333, 0.5, 0.2399], ["N", 0.0, 0.8333, 0.2399], ["N", 1.0, 0.3333, 0.2399], ["H", 0.3333, 1.0, 0.2621], ["H", 0.1667, 0.1667, 0.2621], ["H", 0.3333, 0.5, 0.2621], ["H", 0.5, 0.8333, 0.2621], ["H", 0.6667, 0.6667, 0.2621], ["H", 0.6667, 0.1667, 0.2621], ["H", 0.8333, 0.5, 0.2621], ["H", 0.0, 0.8333, 0.2621], ["H", 1.0, 0.3333, 0.2621], ["N", 0.1417, 0.617, 0.7954], ["N", 0.4251, 0.334, 0.7921], ["N", 0.3775, 0.2017, 0.7363], ["N", 0.9883, 0.9539, 0.9657], ["Si", 0.3588, 0.3213, 0.7572], ["N", 0.4358, 0.4724, 0.9609], ["N", 0.9935, 0.3002, 0.7016], ["N", 0.0468, 0.4119, 0.9083], ["N", 0.0313, 0.2447, 0.85], ["N", 0.3866, 0.7954, 0.6902], ["N", 0.2396, 0.9602, 0.6964], ["Si", 0.679, 0.1813, 0.6659], ["Si", 0.1251, 0.9595, 0.8854], ["N", 0.0841, 0.9947, 0.7431], ["N", 0.6265, 0.9242, 0.768], ["Si", 0.2747, 0.7262, 0.7707], ["N", 0.593, 0.1825, 0.7661], ["Si", 0.7449, 0.2243, 0.7835], ["N", 0.7764, 0.6873, 0.8724], ["Si", 0.0768, 0.208, 0.7838], ["N", 0.8989, 0.1445, 0.8991], ["N", 0.8209, 0.4891, 0.8977], ["N", 0.8576, 0.3909, 0.7988], ["Si", 0.2248, 0.8189, 0.8749], ["Si", 0.1313, 0.1685, 0.8451], ["Si", 0.3197, 0.5179, 0.9468], ["Si", 0.4604, 0.3537, 0.8711], ["Si", 0.9751, 0.2965, 0.88], ["Si", 0.7985, 0.0243, 0.7585], ["Si", 0.601, 0.5367, 0.7226], ["N", 0.2287, 0.752, 0.7375], ["N", 0.5094, 0.8632, 0.8214], ["Si", 0.7707, 0.7327, 0.9087], ["Si", 0.4701, 0.5424, 0.8994], ["N", 0.1456, 0.9899, 0.9216], ["N", 0.1359, 0.0361, 0.6454], ["Si", 0.3412, 0.1946, 0.815], ["Si", 0.9849, 0.3177, 0.6637], ["N", 0.9443, 0.7886, 0.7854], ["N", 0.4637, 0.0164, 0.7275], ["Si", 0.5528, 0.2083, 0.7277], ["Si", 0.1065, 0.901, 0.6704], ["N", 0.629, 0.9566, 0.9213], ["N", 0.0525, 0.4682, 0.7473], ["N", 0.1345, 0.1398, 0.6996], ["N", 0.2692, 0.5157, 0.7146], ["N", 0.0352, 0.3199, 0.7994], ["Si", 0.7282, 0.3213, 0.8829], ["N", 0.1067, 0.6037, 0.6919], ["Si", 0.8557, 0.671, 0.7595], ["N", 0.3625, 0.8963, 0.7816], ["Si", 0.8332, 0.1864, 0.7178], ["N", 0.5597, 0.2733, 0.8693], ["Si", 0.0762, 0.6114, 0.7276], ["Si", 0.6494, 0.9893, 0.841], ["Si", 0.9977, 0.5982, 0.6649], ["N", 0.5563, 0.5053, 0.654], ["N", 0.9348, 0.4675, 0.9566], ["Si", 0.3033, 0.8029, 0.9368], ["N", 0.5421, 0.0219, 0.6529], ["N", 0.8744, 0.6929, 0.9354], ["Si", 0.4854, 0.3606, 0.944], ["N", 0.862, 0.9088, 0.9131], ["Si", 0.1174, 0.6325, 0.8323], ["Si", 0.5473, 0.0338, 0.9049], ["Si", 0.5814, 0.5038, 0.7934], ["N", 0.1462, 0.5431, 0.8582], ["N", 0.7362, 0.526, 0.7777], ["Si", 0.8216, 0.5092, 0.936], ["Si", 0.9779, 0.9974, 0.7144], ["Si", 0.2285, 0.0779, 0.7205], ["N", 0.0882, 0.7652, 0.6497], ["Si", 0.4186, 0.5961, 0.7353], ["N", 0.8266, 0.1817, 0.6531], ["N", 0.8488, 0.3101, 0.8607], ["N", 0.7439, 0.1331, 0.8155], ["Si", 0.5134, 0.9999, 0.7614], ["Si", 0.5782, 0.8022, 0.9384], ["Si", 0.448, 0.1041, 0.859], ["Si", 0.7759, 0.1242, 0.9232], ["N", 0.8361, 0.5806, 0.6756], ["N", 0.2937, 0.0001, 0.8775], ["Si", 0.2954, 0.0344, 0.9402], ["Si", 0.1369, 0.1663, 0.6644], ["N", 0.9298, 0.0422, 0.7807], ["Si", 0.5079, 0.6203, 0.6674], ["Si", 0.021, 0.9542, 0.7784], ["Si", 0.6584, 0.4407, 0.6721], ["Si", 0.5212, 0.8745, 0.6667], ["N", 0.8417, 0.0242, 0.7214], ["N", 0.5257, 0.6224, 0.7044], ["N", 0.3175, 0.528, 0.9098], ["N", 0.595, 0.6647, 0.8079], ["Si", 0.3818, 0.914, 0.8177], ["Si", 0.8657, 0.971, 0.948], ["Si", 0.0263, 0.4524, 0.7833], ["Si", 0.6443, 0.6228, 0.844], ["N", 0.5374, 0.0184, 0.8675], ["Si", 0.879, 0.0014, 0.8802], ["N", 0.1845, 0.8479, 0.9586], ["Si", 0.9017, 0.6353, 0.8712], ["N", 0.9494, 0.648, 0.7318], ["N", 0.1132, 0.2857, 0.6489], ["Si", 0.0098, 0.3724, 0.9441], ["N", 0.6581, 0.4898, 0.8277], ["N", 0.5992, 0.6838, 0.9171], ["N", 0.0548, 0.7799, 0.8819], ["N", 0.6846, 0.2042, 0.9122], ["N", 0.4853, 0.4954, 0.7514], ["N", 0.7058, 0.8629, 0.9636], ["N", 0.6075, 0.7952, 0.6546], ["N", 0.4092, 0.9792, 0.9296], ["N", 0.3905, 0.7156, 0.9548], ["Si", 0.3255, 0.8817, 0.7121], ["Si", 0.5405, 0.7763, 0.7926], ["Si", 0.8072, 0.5113, 0.8114], ["N", 0.4575, 0.3822, 0.9082], ["N", 0.4089, 0.0848, 0.8228], ["N", 0.1848, 0.2989, 0.7543], ["N", 0.375, 0.189, 0.9579], ["N", 0.7542, 0.685, 0.7311], ["N", 0.2519, 0.7291, 0.9035], ["N", 0.6499, 0.3085, 0.6518], ["N", 0.1612, 0.4208, 0.9628], ["N", 0.9563, 0.8625, 0.6908], ["Si", 0.0293, 0.8535, 0.9433], ["N", 0.8796, 0.1701, 0.9549], ["Si", 0.1222, 0.3802, 0.7288], ["N", 0.0425, 0.0283, 0.8673], ["N", 0.9409, 0.599, 0.8368], ["Si", 0.8716, 0.6954, 0.705], ["N", 0.7483, 0.9365, 0.8569], ["N", 0.3131, 0.244, 0.8498], ["Si", 0.9059, 0.2671, 0.8282], ["N", 0.604, 0.3927, 0.7083], ["N", 0.9926, 0.4624, 0.6473], ["N", 0.3387, 0.5883, 0.6549], ["N", 0.6965, 0.2007, 0.7035], ["Si", 0.1928, 0.5553, 0.8925], ["N", 0.1561, 0.1244, 0.8057], ["N", 0.832, 0.1942, 0.7552], ["N", 0.2431, 0.802, 0.8388], ["N", 0.4936, 0.525, 0.8637], ["N", 0.4003, 0.6742, 0.7671], ["Si", 0.2674, 0.617, 0.6854], ["N", 0.6592, 0.4148, 0.9548]]}, "structure_after_r2scan": {"lattice_angstrom": [[9.567, 5.524, 0.0], [-9.567, 5.524, 0.0], [0.0, 0.0, 45.967]], "sites_fractional": [["Ga", 0.996, 0.4849, 0.6075], ["Ga", 0.1586, 0.8142, 0.6113], ["Ga", 0.0114, 0.998, 0.6097], ["Ga", 0.1624, 0.3276, 0.6087], ["Ga", 0.331, 0.6475, 0.6146], ["Ga", 0.3208, 0.1513, 0.6074], ["Ga", 0.5042, 0.4878, 0.613], ["Ga", 0.6612, 0.8262, 0.614], ["Ga", 0.503, 0.9972, 0.6114], ["Ga", 0.6626, 0.3231, 0.6111], ["Ga", 0.8332, 0.6626, 0.6059], ["Ga", 0.8308, 0.1609, 0.612], ["N", 0.169, 0.6549, 0.5967], ["N", 0.3282, 0.9872, 0.5981], ["N", 0.1662, 0.1651, 0.5936], ["N", 0.3374, 0.4898, 0.5971], ["N", 0.4945, 0.8244, 0.5979], ["N", 0.4934, 0.3198, 0.5969], ["N", 0.6655, 0.6629, 0.5972], ["N", 0.8346, 0.9916, 0.5996], ["N", 0.666, 0.1608, 0.5955], ["N", 0.8288, 0.494, 0.596], ["N", 0.9996, 0.8281, 0.5951], ["N", 0.9954, 0.3208, 0.5939], ["Ga", 0.1687, 0.6656, 0.5545], ["Ga", 0.3334, 0.9977, 0.5544], ["Ga", 0.1666, 0.1675, 0.5524], ["Ga", 0.3342, 0.4995, 0.5548], ["Ga", 0.4984, 0.8315, 0.5553], ["Ga", 0.4994, 0.3327, 0.5542], ["Ga", 0.6654, 0.667, 0.5543], ["Ga", 0.833, 0.9989, 0.5555], ["Ga", 0.667, 0.166, 0.554], ["Ga", 0.8325, 0.4985, 0.5534], ["Ga", 0.0006, 0.8337, 0.5531], ["Ga", 0.9991, 0.331, 0.5529], ["N", 0.0, 0.5, 0.54], ["N", 0.1667, 0.8333, 0.54], ["N", 0.0, 0.0, 0.54], ["N", 0.1667, 0.3333, 0.54], ["N", 0.3333, 0.6667, 0.54], ["N", 0.3333, 0.1667, 0.54], ["N", 0.5, 0.5, 0.54], ["N", 0.6667, 0.8333, 0.54], ["N", 0.5, 0.0, 0.54], ["N", 0.6667, 0.3333, 0.54], ["N", 0.8333, 0.6667, 0.54], ["N", 0.8333, 0.1667, 0.54], ["Ga", 0.0, 0.5, 0.4974], ["Ga", 0.1667, 0.8333, 0.4974], ["Ga", 0.0, 0.0, 0.4974], ["Ga", 0.1667, 0.3333, 0.4974], ["Ga", 0.3333, 0.6667, 0.4974], ["Ga", 0.3333, 0.1667, 0.4974], ["Ga", 0.5, 0.5, 0.4974], ["Ga", 0.6667, 0.8333, 0.4974], ["Ga", 0.5, 0.0, 0.4974], ["Ga", 0.6667, 0.3333, 0.4974], ["Ga", 0.8333, 0.6667, 0.4974], ["Ga", 0.8333, 0.1667, 0.4974], ["N", 0.1667, 0.6667, 0.4835], ["N", 0.3333, 1.0, 0.4835], ["N", 0.1667, 0.1667, 0.4835], ["N", 0.3333, 0.5, 0.4835], ["N", 0.5, 0.8333, 0.4835], ["N", 0.5, 0.3333, 0.4835], ["N", 0.6667, 0.6667, 0.4835], ["N", 0.8333, 1.0, 0.4835], ["N", 0.6667, 0.1667, 0.4835], ["N", 0.8333, 0.5, 0.4835], ["N", 0.0, 0.8333, 0.4835], ["N", 1.0, 0.3333, 0.4835], ["Ga", 0.1667, 0.6667, 0.4409], ["Ga", 0.3333, 1.0, 0.4409], ["Ga", 0.1667, 0.1667, 0.4409], ["Ga", 0.3333, 0.5, 0.4409], ["Ga", 0.5, 0.8333, 0.4409], ["Ga", 0.5, 0.3333, 0.4409], ["Ga", 0.6667, 0.6667, 0.4409], ["Ga", 0.8333, 1.0, 0.4409], ["Ga", 0.6667, 0.1667, 0.4409], ["Ga", 0.8333, 0.5, 0.4409], ["Ga", 0.0, 0.8333, 0.4409], ["Ga", 1.0, 0.3333, 0.4409], ["N", 0.0, 0.5, 0.427], ["N", 0.1667, 0.8333, 0.427], ["N", 0.0, 0.0, 0.427], ["N", 0.1667, 0.3333, 0.427], ["N", 0.3333, 0.6667, 0.427], ["N", 0.3333, 0.1667, 0.427], ["N", 0.5, 0.5, 0.427], ["N", 0.6667, 0.8333, 0.427], ["N", 0.5, 0.0, 0.427], ["N", 0.6667, 0.3333, 0.427], ["N", 0.8333, 0.6667, 0.427], ["N", 0.8333, 0.1667, 0.427], ["Ga", 0.0, 0.5, 0.3844], ["Ga", 0.1667, 0.8333, 0.3844], ["Ga", 0.0, 0.0, 0.3844], ["Ga", 0.1667, 0.3333, 0.3844], ["Ga", 0.3333, 0.6667, 0.3844], ["Ga", 0.3333, 0.1667, 0.3844], ["Ga", 0.5, 0.5, 0.3844], ["Ga", 0.6667, 0.8333, 0.3844], ["Ga", 0.5, 0.0, 0.3844], ["Ga", 0.6667, 0.3333, 0.3844], ["Ga", 0.8333, 0.6667, 0.3844], ["Ga", 0.8333, 0.1667, 0.3844], ["N", 0.1667, 0.6667, 0.3705], ["N", 0.3333, 1.0, 0.3705], ["N", 0.1667, 0.1667, 0.3705], ["N", 0.3333, 0.5, 0.3705], ["N", 0.5, 0.8333, 0.3705], ["N", 0.5, 0.3333, 0.3705], ["N", 0.6667, 0.6667, 0.3705], ["N", 0.8333, 1.0, 0.3705], ["N", 0.6667, 0.1667, 0.3705], ["N", 0.8333, 0.5, 0.3705], ["N", 0.0, 0.8333, 0.3705], ["N", 1.0, 0.3333, 0.3705], ["H", 0.3333, 1.0, 0.3483], ["H", 0.1667, 0.1667, 0.3483], ["H", 0.3333, 0.5, 0.3483], ["H", 0.5, 0.8333, 0.3483], ["H", 0.6667, 0.6667, 0.3483], ["H", 0.6667, 0.1667, 0.3483], ["H", 0.8333, 0.5, 0.3483], ["H", 0.0, 0.8333, 0.3483], ["H", 1.0, 0.3333, 0.3483], ["Ga", 0.992, 0.5009, 0.9968], ["Ga", 0.1694, 0.8353, 0.0003], ["Ga", 0.0059, 0.0046, 0.0037], ["Ga", 0.167, 0.3485, 0.0], ["Ga", 0.3408, 0.6783, 0.9993], ["Ga", 0.339, 0.1793, 0.9983], ["Ga", 0.494, 0.5041, 0.9996], ["Ga", 0.6754, 0.8442, 0.0025], ["Ga", 0.503, 0.0103, 0.0051], ["Ga", 0.6668, 0.3525, 0.9937], ["Ga", 0.8335, 0.6747, 0.004], ["Ga", 0.8377, 0.1706, 0.997], ["N", 0.167, 0.6668, 0.0121], ["N", 0.3338, 0.0066, 0.0139], ["N", 0.1725, 0.1796, 0.0133], ["N", 0.3349, 0.5127, 0.0153], ["N", 0.5043, 0.8434, 0.0147], ["N", 0.5032, 0.3415, 0.0139], ["N", 0.6651, 0.6701, 0.0142], ["N", 0.84, 0.0114, 0.0159], ["N", 0.6711, 0.1801, 0.01], ["N", 0.8318, 0.5067, 0.0135], ["N", 0.0051, 0.8337, 0.0161], ["N", 0.9942, 0.3375, 0.0139], ["Ga", 0.1661, 0.6651, 0.0554], ["Ga", 0.3322, 0.0012, 0.0568], ["Ga", 0.1689, 0.1701, 0.056], ["Ga", 0.3335, 0.5013, 0.0567], ["Ga", 0.4996, 0.833, 0.0573], ["Ga", 0.5012, 0.3345, 0.0556], ["Ga", 0.6654, 0.6657, 0.0569], ["Ga", 0.8344, 0.0027, 0.0572], ["Ga", 0.67, 0.1711, 0.0554], ["Ga", 0.8331, 0.4996, 0.0559], ["Ga", 0.0008, 0.8329, 0.0579], ["Ga", 0.9991, 0.3337, 0.0558], ["N", 0.0, 0.5, 0.0704], ["N", 0.1667, 0.8333, 0.0704], ["N", 0.0, 0.0, 0.0704], ["N", 0.1667, 0.3333, 0.0704], ["N", 0.3333, 0.6667, 0.0704], ["N", 0.3333, 0.1667, 0.0704], ["N", 0.5, 0.5, 0.0704], ["N", 0.6667, 0.8333, 0.0704], ["N", 0.5, 0.0, 0.0704], ["N", 0.6667, 0.3333, 0.0704], ["N", 0.8333, 0.6667, 0.0704], ["N", 0.8333, 0.1667, 0.0704], ["Ga", 0.0, 0.5, 0.113], ["Ga", 0.1667, 0.8333, 0.113], ["Ga", 0.0, 0.0, 0.113], ["Ga", 0.1667, 0.3333, 0.113], ["Ga", 0.3333, 0.6667, 0.113], ["Ga", 0.3333, 0.1667, 0.113], ["Ga", 0.5, 0.5, 0.113], ["Ga", 0.6667, 0.8333, 0.113], ["Ga", 0.5, 0.0, 0.113], ["Ga", 0.6667, 0.3333, 0.113], ["Ga", 0.8333, 0.6667, 0.113], ["Ga", 0.8333, 0.1667, 0.113], ["N", 0.1667, 0.6667, 0.1269], ["N", 0.3333, 1.0, 0.1269], ["N", 0.1667, 0.1667, 0.1269], ["N", 0.3333, 0.5, 0.1269], ["N", 0.5, 0.8333, 0.1269], ["N", 0.5, 0.3333, 0.1269], ["N", 0.6667, 0.6667, 0.1269], ["N", 0.8333, 1.0, 0.1269], ["N", 0.6667, 0.1667, 0.1269], ["N", 0.8333, 0.5, 0.1269], ["N", 0.0, 0.8333, 0.1269], ["N", 1.0, 0.3333, 0.1269], ["Ga", 0.1667, 0.6667, 0.1695], ["Ga", 0.3333, 1.0, 0.1695], ["Ga", 0.1667, 0.1667, 0.1695], ["Ga", 0.3333, 0.5, 0.1695], ["Ga", 0.5, 0.8333, 0.1695], ["Ga", 0.5, 0.3333, 0.1695], ["Ga", 0.6667, 0.6667, 0.1695], ["Ga", 0.8333, 1.0, 0.1695], ["Ga", 0.6667, 0.1667, 0.1695], ["Ga", 0.8333, 0.5, 0.1695], ["Ga", 0.0, 0.8333, 0.1695], ["Ga", 1.0, 0.3333, 0.1695], ["N", 0.0, 0.5, 0.1834], ["N", 0.1667, 0.8333, 0.1834], ["N", 0.0, 0.0, 0.1834], ["N", 0.1667, 0.3333, 0.1834], ["N", 0.3333, 0.6667, 0.1834], ["N", 0.3333, 0.1667, 0.1834], ["N", 0.5, 0.5, 0.1834], ["N", 0.6667, 0.8333, 0.1834], ["N", 0.5, 0.0, 0.1834], ["N", 0.6667, 0.3333, 0.1834], ["N", 0.8333, 0.6667, 0.1834], ["N", 0.8333, 0.1667, 0.1834], ["Ga", 0.0, 0.5, 0.226], ["Ga", 0.1667, 0.8333, 0.226], ["Ga", 0.0, 0.0, 0.226], ["Ga", 0.1667, 0.3333, 0.226], ["Ga", 0.3333, 0.6667, 0.226], ["Ga", 0.3333, 0.1667, 0.226], ["Ga", 0.5, 0.5, 0.226], ["Ga", 0.6667, 0.8333, 0.226], ["Ga", 0.5, 0.0, 0.226], ["Ga", 0.6667, 0.3333, 0.226], ["Ga", 0.8333, 0.6667, 0.226], ["Ga", 0.8333, 0.1667, 0.226], ["N", 0.1667, 0.6667, 0.2399], ["N", 0.3333, 1.0, 0.2399], ["N", 0.1667, 0.1667, 0.2399], ["N", 0.3333, 0.5, 0.2399], ["N", 0.5, 0.8333, 0.2399], ["N", 0.5, 0.3333, 0.2399], ["N", 0.6667, 0.6667, 0.2399], ["N", 0.8333, 1.0, 0.2399], ["N", 0.6667, 0.1667, 0.2399], ["N", 0.8333, 0.5, 0.2399], ["N", 0.0, 0.8333, 0.2399], ["N", 1.0, 0.3333, 0.2399], ["H", 0.3333, 1.0, 0.2621], ["H", 0.1667, 0.1667, 0.2621], ["H", 0.3333, 0.5, 0.2621], ["H", 0.5, 0.8333, 0.2621], ["H", 0.6667, 0.6667, 0.2621], ["H", 0.6667, 0.1667, 0.2621], ["H", 0.8333, 0.5, 0.2621], ["H", 0.0, 0.8333, 0.2621], ["H", 1.0, 0.3333, 0.2621], ["N", 0.1387, 0.6158, 0.7954], ["N", 0.4218, 0.3324, 0.7919], ["N", 0.3757, 0.2024, 0.7357], ["N", 0.9825, 0.9525, 0.9655], ["Si", 0.3558, 0.3205, 0.7572], ["N", 0.4338, 0.4716, 0.9606], ["N", 0.9909, 0.2985, 0.7016], ["N", 0.0453, 0.4106, 0.9081], ["N", 0.0253, 0.2408, 0.8494], ["N", 0.3837, 0.7955, 0.6899], ["N", 0.2392, 0.9603, 0.6963], ["Si", 0.6767, 0.1817, 0.6661], ["Si", 0.1221, 0.9606, 0.8855], ["N", 0.0806, 0.992, 0.7429], ["N", 0.623, 0.9225, 0.7678], ["Si", 0.272, 0.7248, 0.7709], ["N", 0.5896, 0.1819, 0.7661], ["Si", 0.7411, 0.2236, 0.7835], ["N", 0.7741, 0.6882, 0.8721], ["Si", 0.0736, 0.2067, 0.7837], ["N", 0.8953, 0.145, 0.8985], ["N", 0.817, 0.489, 0.8974], ["N", 0.8547, 0.3902, 0.7988], ["Si", 0.2218, 0.8191, 0.875], ["Si", 0.1272, 0.1668, 0.8446], ["Si", 0.3176, 0.5166, 0.9463], ["Si", 0.4579, 0.3538, 0.8703], ["Si", 0.9732, 0.2982, 0.8791], ["Si", 0.795, 0.0233, 0.7584], ["Si", 0.5997, 0.5379, 0.7226], ["N", 0.2264, 0.7511, 0.7375], ["N", 0.5054, 0.861, 0.8213], ["Si", 0.7677, 0.7335, 0.9082], ["Si", 0.468, 0.5419, 0.899], ["N", 0.142, 0.9913, 0.9218], ["N", 0.1392, 0.0388, 0.645], ["Si", 0.3377, 0.1933, 0.8148], ["Si", 0.9831, 0.3175, 0.6642], ["N", 0.9426, 0.7858, 0.7854], ["N", 0.4616, 0.015, 0.7276], ["Si", 0.5489, 0.2053, 0.7284], ["Si", 0.1069, 0.9017, 0.6705], ["N", 0.6243, 0.956, 0.9208], ["N", 0.0488, 0.4673, 0.7472], ["N", 0.1324, 0.138, 0.6995], ["N", 0.2668, 0.5139, 0.7146], ["N", 0.0315, 0.3179, 0.7993], ["Si", 0.7252, 0.3216, 0.8822], ["N", 0.105, 0.6031, 0.6918], ["Si", 0.8529, 0.6705, 0.7591], ["N", 0.3587, 0.8955, 0.7816], ["Si", 0.8302, 0.1843, 0.7177], ["N", 0.557, 0.2734, 0.8686], ["Si", 0.0738, 0.6114, 0.7277], ["Si", 0.6456, 0.9875, 0.8406], ["Si", 0.9967, 0.5982, 0.665], ["N", 0.5559, 0.5065, 0.6535], ["N", 0.9332, 0.466, 0.9563], ["Si", 0.2996, 0.8013, 0.9365], ["N", 0.5413, 0.0217, 0.6526], ["N", 0.871, 0.692, 0.9358], ["Si", 0.483, 0.3598, 0.9434], ["N", 0.8594, 0.9099, 0.9128], ["Si", 0.1142, 0.6301, 0.8324], ["Si", 0.542, 0.0324, 0.9043], ["Si", 0.5786, 0.5032, 0.793], ["N", 0.1404, 0.5363, 0.858], ["N", 0.7337, 0.5251, 0.7772], ["Si", 0.8196, 0.5086, 0.9354], ["Si", 0.9749, 0.9959, 0.7143], ["Si", 0.2258, 0.076, 0.7208], ["N", 0.0872, 0.7655, 0.6495], ["Si", 0.4155, 0.5947, 0.7356], ["N", 0.8247, 0.1828, 0.6528], ["N", 0.8451, 0.3099, 0.8602], ["N", 0.7391, 0.1311, 0.8151], ["Si", 0.5104, 0.9979, 0.7617], ["Si", 0.5753, 0.8023, 0.9378], ["Si", 0.4436, 0.1034, 0.8588], ["Si", 0.7714, 0.1239, 0.9222], ["N", 0.8345, 0.5821, 0.6745], ["N", 0.2909, 0.0003, 0.8779], ["Si", 0.2919, 0.0332, 0.9398], ["Si", 0.1356, 0.1665, 0.6646], ["N", 0.9268, 0.0405, 0.7803], ["Si", 0.506, 0.6198, 0.6676], ["Si", 0.0171, 0.9516, 0.7783], ["Si", 0.6568, 0.4414, 0.672], ["Si", 0.5202, 0.8754, 0.6673], ["N", 0.839, 0.0234, 0.7212], ["N", 0.5221, 0.6207, 0.7043], ["N", 0.3147, 0.526, 0.9095], ["N", 0.5919, 0.6634, 0.8077], ["Si", 0.3777, 0.9114, 0.8178], ["Si", 0.8624, 0.9727, 0.9475], ["Si", 0.0235, 0.4514, 0.7833], ["Si", 0.6411, 0.623, 0.8434], ["N", 0.5317, 0.0156, 0.8671], ["Si", 0.876, 0.0024, 0.8794], ["N", 0.1805, 0.8472, 0.9583], ["Si", 0.8995, 0.6363, 0.8708], ["N", 0.9463, 0.6475, 0.7311], ["N", 0.1103, 0.2843, 0.6487], ["Si", 0.0079, 0.3701, 0.9435], ["N", 0.6564, 0.4902, 0.8275], ["N", 0.5963, 0.6839, 0.9169], ["N", 0.052, 0.7805, 0.8822], ["N", 0.6799, 0.2029, 0.9114], ["N", 0.4839, 0.4949, 0.7514], ["N", 0.7018, 0.865, 0.9633], ["N", 0.6045, 0.7952, 0.6544], ["N", 0.406, 0.9776, 0.93], ["N", 0.3866, 0.7133, 0.9546], ["Si", 0.3229, 0.8805, 0.7125], ["Si", 0.5372, 0.775, 0.7925], ["Si", 0.8056, 0.5126, 0.811], ["N", 0.4555, 0.3816, 0.9079], ["N", 0.4029, 0.0822, 0.8227], ["N", 0.1832, 0.2992, 0.7543], ["N", 0.3731, 0.1882, 0.9577], ["N", 0.7527, 0.6875, 0.7306], ["N", 0.2503, 0.728, 0.9033], ["N", 0.6464, 0.308, 0.6516], ["N", 0.159, 0.4171, 0.9625], ["N", 0.9542, 0.8629, 0.6898], ["Si", 0.025, 0.8535, 0.943], ["N", 0.8764, 0.1673, 0.9543], ["Si", 0.1194, 0.3798, 0.729], ["N", 0.039, 0.0278, 0.8671], ["N", 0.9387, 0.5992, 0.8366], ["Si", 0.8697, 0.6964, 0.7045], ["N", 0.7445, 0.9343, 0.8563], ["N", 0.3096, 0.244, 0.8495], ["Si", 0.9011, 0.265, 0.8277], ["N", 0.6021, 0.3947, 0.7079], ["N", 0.9917, 0.4625, 0.6472], ["N", 0.3368, 0.5879, 0.6549], ["N", 0.6941, 0.2008, 0.7033], ["Si", 0.1903, 0.5542, 0.8921], ["N", 0.1527, 0.1223, 0.8056], ["N", 0.8272, 0.1927, 0.755], ["N", 0.2403, 0.7995, 0.8392], ["N", 0.4917, 0.525, 0.8635], ["N", 0.3977, 0.6734, 0.7669], ["Si", 0.2658, 0.6162, 0.6858], ["N", 0.6573, 0.4135, 0.9546]]}, "definitions": "The barrier for holes is the channel's valence edge less the insulator's, and that for electrons is the insulator's conduction edge less the channel's. By our own rule, the glass's valence edge passes over one filled level for every 20 anions, which in oxides usually puts it 0.2 to 0.7 eV under the highest, and with nitrogen can put it further. Its conduction edge passes over up to as many empty levels that are spread over fewer than ten atoms.", "run_times": ["r²SCAN and HSE06 on the channel's crystal (4 atoms): 11 s on 16 vCPUs (Intel Xeon).", "melt, quench and vibrations of the glass with PET-MAD, 6 runs (133 atoms): 1,193 to 2,616 s each on 4 vCPUs (AMD EPYC, Intel Xeon).", "r²SCAN relaxation of the glass in the DFT code, 4 runs (133 atoms): 79 to 290 s each on 16 vCPUs (AMD EPYC, Intel Xeon).", "levels of the glass in the DFT code, once with HSE06 and twice with dielectric-dependent PBE0, 4 runs (133 atoms): 159 to 554 s each on 16 vCPUs (AMD EPYC).", "r²SCAN relaxation of the glass in the DFT code, with no result, 2 runs: 426 to 489 s each on 16 vCPUs (AMD EPYC, Intel Xeon).", "melt and quench of the insulator on the channel with PET-MAD, 10 runs (314 atoms): 800 to 1,929 s each on 16 vCPUs (AMD EPYC, Intel Xeon).", "r²SCAN relaxation of the stack in the DFT code, 10 runs (404 atoms): 319 to 2,938 s each on 16 vCPUs (AMD EPYC, Intel Xeon)."]}